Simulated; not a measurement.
{"formula": "BaMnSi", "space_group": "P4/nmm", "property": "orbital make-up of the electronic states", "method": {"name": "r²SCAN+rVV10, with Löwdin's projections of the states", "program": "our DFT code", "known_error": "In our tests on 61 crystals, our DFT code and VASP agreed within 0.05 eV on a centre and 1 point on a share nine times in ten, but another choice of orbitals often changes a share by 10 to 60% of itself, and typically moves a centre by 0.1 eV, or by 0.3 for an early metal's d and 0.7 for a metal's p."}, "notes": ["Our DFT code projects the states on free atoms' orbitals, made orthogonal by Löwdin's method, and our own script averages over energy, so counts and shares are approximate.", "A shell's centre is the mean energy of the middle 80% of its filled states, over all its element's atoms, and its marks are the means around their 10% and 90% points. Its count includes its share of the bonds, so a formally empty shell has one too.", "Energies are from the Fermi level, and states are counted down to −12 eV, or −17 for Ba 5p and Si 3p. A shell may have gaps between its marks, so its centre is a mean and needn't be a level. Weight in a distant band can pull a mark far out, and the centre too.", "Densities of states are of both spins, and are converged to about 5%, except beside narrow peaks and in dips. Those at the Fermi level are averaged over about 0.1 eV, so beside a steep edge they take in its tail.", "The rest of the states lies in shells that aren't named, such as most elements' outer s, or in no orbital, as between the atoms. Most metals' empty p shells aren't projected on, so their neighbours' counts and shares take in part of that weight.", "The empty d shell of Ba is projected on for the shares, and not for the counts.", "The d shell of Ba is wide enough to take in part of the neighbours' states, so its weight at the Fermi level can be too high.", "These states are calculated without spin–orbit coupling, which would split Ba 5p.", "The remaining notes are on the crystal's structure and ground state.", "r²SCAN+rVV10 can give a metal moments that are too large, or that the real one lacks, and can choose the wrong order.", "r²SCAN's large moments on Mn made several metals' volumes over 5% too large in our tests."], "caution": "The crystal's structure or ground state is in some doubt; see the notes after the results.", "structure": {"origin_choice": 2, "cell": {"a": 4.41, "c": 7.863}, "sites": [["Ba", "2c", 0.25, 0.25, 0.3307], ["Mn", "2a", 0.75, 0.25, 0], ["Si", "2c", 0.25, 0.25, 0.8229]], "relaxed_in": "r²SCAN+rVV10", "starting_structure": "a calculated one from the Alexandria database"}, "values": {"filled_shells": {"Ba 5p": {"electrons_per_atom": 6.0, "centre_eV": -13.92, "lower_mark_eV": -14.2, "upper_mark_eV": -13.5}, "Mn 3d": {"electrons_per_atom": 5.5, "centre_eV": -3.26, "lower_mark_eV": -4.0, "upper_mark_eV": -1.2}, "Si 3p": {"electrons_per_atom": 4.0, "centre_eV": -2.03, "lower_mark_eV": -4.2, "upper_mark_eV": -0.6}}, "states_at_the_fermi_level_per_eV_per_atom": 0.16, "mean_states_per_eV_per_atom_in_ranges_from_the_fermi_level": {"−1.5 to 0 eV": 0.62, "−0.3 to 0 eV": 0.27, "0 to 0.3 eV": 0.13, "0 to 1.5 eV": 0.81}, "shares_at_the_fermi_level_percent": {"Mn 3d": 33, "Ba 5d": 30, "Si 3p": 30, "the rest": 7}, "states_at_the_fermi_level_per_eV_per_atom_of_its_element": {"Ba 5d": 0.15, "Mn 3d": 0.16, "Si 3p": 0.15}}, "ground_state": {"method": "r²SCAN+rVV10", "program": "our DFT code", "energy_above_hull_meV_per_atom": 0, "magnetic_order": "antiferromagnetic"}, "notes_on_the_results": {"notes": ["Within 1.5 eV of the Fermi level the density of states, per eV and atom and averaged over about 0.1 eV, is highest (1.40) at +1.25 eV. Within 1.5 eV of the Fermi level it is lowest (0.12) at +0.15 eV.", "The remaining notes are on the crystal's structure and ground state.", "The crystal's relaxation moved far from the starting structure.", "The crystal's strongest bonds, judged by their lengths, formed layers before its relaxation, and now form a three-dimensional network."]}, "run_times": {"this_property": ["Our DFT code, r²SCAN+rVV10 single point with density of states, 2 runs (12 atoms, 192 k-points, 1,125-point k-mesh for the density of states, spin-polarised): 36 to 45 s each on 16 vCPUs (AMD EPYC).", "Of these, the runs added for the analysis of the shells (methods run: r²SCAN+rVV10) used 9.6 vCPU-minutes.", "Of these, the runs added for the analysis of the Fermi level (methods run: r²SCAN+rVV10) used 12 vCPU-minutes.", "A calculation may also rest on runs that weren't added for it."]}}